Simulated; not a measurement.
{"material": "amorphous SiO₂/largely crystalline HfO₂ with an oxide layer of Ra, at 3.6×10¹⁴ cations/cm²", "family": "thinner and thicker dipole layers between amorphous silica and largely crystalline hafnia", "design": {"dopant": "Ra", "codopant": null, "share": 50, "cations": 4}, "added_cations_1e14_per_cm2": {"Ra": 3.63}, "method": "Learned potentials made this structure. NEP89 quenched the two films, and PET-MAD relaxed them, and then, with every mass set to 25 u, melted the middle of the stack at 5000 K, held it at 3200 K for 4.5 ps, cooled it to 1400 K in 9 ps and then to 100 K, and relaxed it. r²SCAN at 500 eV (PAW, Γ point, dipole correction) then relaxed it for up to 12 steps, towards 0.12 eV/Å. Atoms tagged 0 stayed where the potentials put them, and those tagged 2 moved as one body. The undoped stacks' and crystalline oxides' values were calculated beforehand in the DFT code, with the same PAW files. A threshold shift is the vacuum step of a blank, which is the same stack with a layer of HfO₂, less this stack's. The blank's layer has as many cations as this one. What HSE06 adds to the blank is taken from a blank with eight. No cell was tested for whether bonds still join the silica to the hafnia.", "check_against_measurements": "At this dose the method failed its check. With La, Al and Y, mean shifts from the blank were 0.165 V off, where predicting no shift gives 0.166, though the three came out in the measured order. From the stack with no layer, which wasn't the check's zero, they were 0.05 V off. The measured values were interpolated or scaled from other doses, and the other elements and quantities are unchecked at this one. No measured shift was compared for Ra.", "limits": "There is no silicon channel, gate metal or fixed charge, and the layer was put at the interface by hand. The potentials have no explicit long-range electrostatics. PET-MAD's energies favour large dipoles more than r²SCAN's do, so it probably exaggerates differences between layers. The slab's free faces can set its gap. The melt's height is fixed by an assumed volume for each oxide, which the added thickness mostly repeats.", "note": "This is one small glass. Its step scatters from glass to glass by 0.6 to 1.2 V, depending on the layer, so only the mean of many is a prediction. A state's shares are as the DFT code divides it among the atoms, and another division would give other shares.", "zero_of_the_shifts": "The blank only adds HfO₂ to HfO₂, which should shift nothing, yet its vacuum step lies 0.21 ± 0.05 V from that of the stack with no layer, for an unknown cause. So the zero of these shifts is unsure by about that much, and those from the blank were mostly more negative than the measured ones.", "threshold_shift_of_all_cells_V": {"mean": -0.875, "standard_error": 0.082, "cells": 128, "mean_from_the_stack_with_no_layer": -0.662}, "r2SCAN": {"vacuum_step_hafnia_less_silica_eV": -0.731, "slab_gap_eV": 4.131, "highest_filled_state_shares": {"O": 0.95, "Si": 0.0, "Hf": 0.05, "Ra": 0.0}, "lowest_empty_state_shares": {"O": 0.51, "Si": 0.02, "Hf": 0.42, "Ra": 0.05}, "threshold_shift_V": -0.865, "largest_force_left_eV_per_angstrom": 0.087, "dopants": {"Ra": {"effective_coordination_number": 6.97, "oxygen_bond_angstrom": 2.82, "share_of_its_oxygens_on_Si": 0.38, "share_of_its_oxygens_on_Hf": 0.75}}, "Si_O_Si_bridges": 43, "oxygens_on_one_Si": 10, "O_O_bonds": 0}, "structure_from_the_learned_potentials": {"cell_angstrom": [10.5, 10.5, 28.0], "elements": "O O Si O O O O O O Si Si O Si Si Si O O O Si O O O Si O O O Si Si O O Si O O O Si O Si O O Si O O O O O Si O Si O Si Si O O Si Si Si O O O O O Si O O O O Si Si O O O O Hf O O Hf Hf O O Hf O O O Hf O O O O O O O O O Hf O O O Hf Hf O O Hf O Hf O O Hf O Hf O Hf O O O Hf O Hf Hf O O O O O Hf Hf O Hf Hf Hf Hf O O O O O O Hf O O O O Hf O O Ra O Ra O Ra Ra O O", "tags": "01111011100000101111101111100001011011100010001001100011011011101101010121122121111122211211222211222111122221212111122222112112111111221122222211111111", "positions_angstrom": [[4.499, 5.243, 7.892], [2.201, 2.932, 9.383], [2.977, 10.04, 13.752], [4.465, 10.474, 14.5], [4.77, 6.358, 12.239], [5.368, 9.921, 7.722], [2.769, 8.542, 14.175], [7.99, 9.568, 11.382], [8.24, 5.502, 11.058], [0.792, 3.009, 8.542], [7.914, 2.068, 6.268], [8.447, 5.785, 8.401], [2.76, 0.124, 5.528], [0.438, 2.083, 5.758], [7.423, 5.687, 9.685], [2.792, 8.955, 5.114], [6.458, 5.248, 16.986], [2.183, 6.764, 12.036], [9.104, 4.78, 12.218], [6.291, 6.886, 9.451], [10.378, 8.272, 12.094], [0.823, 3.657, 5.373], [3.889, 10.49, 10.94], [6.405, 0.834, 9.707], [5.314, 9.934, 11.477], [10.103, 0.523, 11.438], [2.696, 2.81, 10.902], [3.788, 9.513, 7.915], [1.086, 4.467, 7.824], [6.609, 2.054, 5.263], [2.963, 7.455, 5.945], [6.52, 9.868, 16.068], [4.731, 3.863, 5.638], [7.024, 1.355, 12.236], [5.107, 5.732, 9.274], [4.02, 1.155, 5.109], [3.395, 5.841, 11.531], [0.026, 5.583, 12.2], [2.853, 10.146, 12.162], [8.201, 5.135, 6.944], [9.337, 1.757, 5.515], [6.716, 5.608, 6.375], [1.349, 2.388, 11.756], [8.079, 3.522, 6.972], [2.84, 0.066, 7.147], [6.01, 0.874, 8.137], [6.208, 4.55, 9.7], [5.057, 2.26, 5.795], [9.622, 5.495, 6.174], [10.334, 2.103, 11.181], [6.744, 0.206, 11.202], [3.342, 8.028, 7.422], [1.396, 0.926, 5.067], [5.08, 5.308, 6.363], [0.723, 6.983, 12.714], [5.099, 6.582, 13.783], [7.493, 1.018, 7.459], [9.438, 9.906, 13.742], [3.14, 4.215, 11.643], [1.676, 6.366, 5.962], [3.73, 6.118, 10.0], [5.299, 9.221, 15.293], [10.162, 2.618, 9.641], [4.261, 6.503, 5.564], [3.484, 9.79, 9.533], [8.597, 4.772, 13.717], [0.707, 5.04, 6.311], [9.446, 9.672, 12.128], [0.707, 1.94, 7.34], [9.401, 3.156, 12.0], [5.08, 1.998, 7.408], [3.76, 6.229, 14.628], [8.963, 4.707, 21.394], [6.064, 5.413, 14.339], [8.666, 4.953, 19.215], [3.711, 2.12, 22.499], [7.211, 2.121, 22.501], [5.293, 4.828, 19.297], [5.46, 6.069, 22.874], [3.656, 1.713, 15.79], [0.829, 6.819, 14.364], [9.911, 4.278, 16.754], [0.363, 2.829, 18.726], [0.311, 8.87, 18.177], [0.207, 8.844, 21.118], [8.964, 3.265, 22.923], [3.711, 8.843, 21.114], [5.075, 7.4, 18.808], [1.95, 4.912, 19.279], [3.715, 6.121, 20.915], [3.688, 3.33, 14.634], [10.47, 6.928, 17.839], [7.205, 8.842, 21.116], [8.956, 9.956, 21.401], [7.209, 6.123, 20.915], [8.956, 0.821, 22.873], [2.543, 7.646, 18.098], [0.037, 5.061, 18.542], [5.459, 9.959, 21.404], [7.215, 3.593, 21.107], [1.96, 3.262, 22.917], [1.84, 1.445, 18.512], [7.995, 1.352, 17.648], [9.66, 2.299, 17.236], [0.442, 0.594, 17.432], [0.211, 6.123, 20.914], [5.464, 4.709, 21.392], [5.46, 0.824, 22.88], [0.208, 7.366, 22.504], [9.179, 9.63, 19.196], [3.709, 7.367, 22.504], [1.241, 8.94, 16.291], [8.955, 8.511, 22.928], [5.757, 9.963, 19.058], [0.042, 10.343, 15.34], [1.994, 9.913, 19.198], [6.863, 6.152, 18.74], [0.209, 2.12, 22.497], [1.959, 6.067, 22.87], [3.713, 3.591, 21.105], [1.959, 0.82, 22.87], [0.207, 0.872, 20.914], [3.324, 5.48, 16.856], [7.616, 9.727, 17.904], [7.206, 7.367, 22.505], [4.225, 8.598, 16.382], [3.604, 5.984, 18.802], [1.959, 9.954, 21.399], [4.864, 4.648, 15.81], [3.963, 9.174, 18.424], [5.708, 8.052, 14.219], [2.245, 2.544, 16.871], [9.924, 1.771, 15.306], [9.282, 9.371, 16.601], [3.717, 0.872, 20.916], [1.959, 8.51, 22.926], [2.48, 7.4, 15.829], [3.675, 0.605, 17.636], [7.206, 0.873, 20.917], [0.211, 3.592, 21.103], [5.456, 8.514, 22.933], [1.963, 4.706, 21.392], [8.96, 6.069, 22.872], [5.462, 3.267, 22.918], [7.402, 2.444, 14.306], [5.342, 2.685, 16.35], [5.884, 2.24, 18.857], [7.579, 7.736, 17.862], [1.138, 3.875, 14.405], [8.543, 6.739, 15.489], [2.023, 0.597, 14.575], [3.813, 1.641, 10.932]]}, "structure_after_r2SCAN": {"cell_angstrom": [10.5, 10.5, 28.0], "elements": "O O Si O O O O O O Si Si O Si Si Si O O O Si O O O Si O O O Si Si O O Si O O O Si O Si O O Si O O O O O Si O Si O Si Si O O Si Si Si O O O O O Si O O O O Si Si O O O O Hf O O Hf Hf O O Hf O O O Hf O O O O O O O O O Hf O O O Hf Hf O O Hf O Hf O O Hf O Hf O Hf O O O Hf O Hf Hf O O O O O Hf Hf O Hf Hf Hf Hf O O O O O O Hf O O O O Hf O O Ra O Ra O Ra Ra O O", "tags": "01111011100000101111101111100001011011100010001001100011011011101101010121122121111122211211222211222111122221212111122222112112111111221122222211111111", "positions_angstrom": [[4.499, 5.243, 7.892], [2.166, 2.91, 9.402], [2.457, 10.156, 13.703], [3.908, 10.594, 14.506], [4.504, 6.5, 12.306], [5.368, 9.921, 7.722], [2.217, 8.665, 14.136], [7.838, 9.566, 11.258], [8.125, 5.715, 11.026], [0.792, 3.009, 8.542], [7.914, 2.068, 6.268], [8.447, 5.785, 8.401], [2.76, 0.124, 5.528], [0.438, 2.083, 5.758], [7.356, 5.792, 9.635], [2.792, 8.955, 5.114], [5.751, 5.376, 17.084], [1.96, 6.852, 11.96], [8.902, 4.889, 12.176], [6.225, 6.97, 9.324], [10.219, 8.358, 12.034], [0.823, 3.657, 5.373], [3.738, 10.546, 10.969], [6.296, 0.88, 9.71], [5.163, 10.001, 11.512], [9.916, 0.623, 11.456], [2.566, 2.873, 10.96], [3.788, 9.513, 7.915], [1.086, 4.467, 7.824], [6.609, 2.054, 5.263], [2.963, 7.455, 5.945], [5.91, 10.094, 16.1], [4.731, 3.863, 5.638], [6.974, 1.337, 12.223], [5.037, 5.808, 9.274], [4.02, 1.155, 5.109], [3.206, 5.948, 11.496], [-0.149, 5.627, 12.182], [2.603, 10.196, 12.101], [8.201, 5.135, 6.944], [9.337, 1.757, 5.515], [6.716, 5.608, 6.375], [1.18, 2.501, 11.766], [8.079, 3.522, 6.972], [2.84, 0.066, 7.147], [6.01, 0.874, 8.137], [6.143, 4.656, 9.75], [5.057, 2.26, 5.795], [9.622, 5.495, 6.174], [10.174, 2.199, 11.171], [6.614, 0.218, 11.192], [3.342, 8.028, 7.422], [1.396, 0.926, 5.067], [5.08, 5.308, 6.363], [0.507, 7.05, 12.682], [4.683, 6.695, 13.88], [7.493, 1.018, 7.459], [9.089, 9.896, 13.675], [3.016, 4.317, 11.589], [1.676, 6.366, 5.962], [3.665, 6.231, 9.985], [4.735, 9.368, 15.34], [10.11, 2.662, 9.6], [4.261, 6.503, 5.564], [3.44, 9.851, 9.519], [8.273, 4.914, 13.626], [0.707, 5.04, 6.311], [9.25, 9.728, 12.071], [0.707, 1.94, 7.34], [9.206, 3.276, 11.919], [5.08, 1.998, 7.408], [3.312, 6.393, 14.677], [8.167, 4.858, 21.446], [5.586, 5.474, 14.444], [7.911, 5.108, 19.288], [2.916, 2.271, 22.551], [6.416, 2.272, 22.553], [4.512, 4.975, 19.353], [4.665, 6.22, 22.926], [3.064, 1.828, 15.783], [0.476, 6.847, 14.331], [9.168, 4.386, 16.82], [-0.264, 2.946, 18.736], [-0.391, 8.991, 18.15], [-0.588, 8.994, 21.17], [8.168, 3.416, 22.975], [2.915, 8.994, 21.167], [4.331, 7.534, 18.88], [1.189, 5.088, 19.333], [2.92, 6.272, 20.968], [3.093, 3.444, 14.632], [9.763, 7.034, 17.881], [6.41, 8.993, 21.168], [8.16, 10.106, 21.453], [6.414, 6.274, 20.968], [8.161, 0.972, 22.925], [1.858, 7.786, 18.074], [-0.728, 5.175, 18.6], [4.663, 10.11, 21.456], [6.42, 3.744, 21.159], [1.165, 3.413, 22.969], [1.19, 1.559, 18.473], [7.333, 1.485, 17.75], [8.983, 2.386, 17.267], [-0.214, 0.707, 17.426], [-0.584, 6.274, 20.966], [4.668, 4.86, 21.444], [4.664, 0.975, 22.932], [-0.588, 7.517, 22.556], [8.483, 9.732, 19.213], [2.914, 7.518, 22.556], [0.618, 9.041, 16.262], [8.16, 8.662, 22.98], [5.049, 10.086, 19.071], [-0.551, 10.47, 15.341], [1.263, 10.043, 19.227], [6.104, 6.319, 18.794], [-0.586, 2.271, 22.55], [1.163, 6.218, 22.922], [2.918, 3.742, 21.158], [1.164, 0.971, 22.923], [-0.588, 1.023, 20.966], [2.655, 5.592, 16.864], [6.935, 9.864, 17.92], [6.41, 7.518, 22.557], [3.631, 8.75, 16.402], [2.847, 6.119, 18.83], [1.163, 10.105, 21.451], [4.233, 4.76, 15.86], [3.269, 9.309, 18.44], [5.253, 8.17, 14.342], [1.565, 2.625, 16.792], [9.226, 1.865, 15.333], [8.645, 9.488, 16.603], [2.921, 1.023, 20.968], [1.163, 8.661, 22.978], [1.907, 7.531, 15.807], [2.994, 0.732, 17.642], [6.411, 1.024, 20.969], [-0.584, 3.743, 21.156], [4.661, 8.665, 22.985], [1.167, 4.857, 21.444], [8.164, 6.22, 22.924], [4.666, 3.418, 22.971], [6.766, 2.698, 14.194], [4.687, 2.81, 16.41], [5.169, 2.376, 18.932], [6.836, 7.873, 17.867], [0.503, 3.937, 14.498], [7.95, 6.811, 15.559], [1.443, 0.7, 14.473], [3.686, 1.702, 11.045]]}, "run_times": ["melt and quench of 2 cells with the learned potential PET-MAD, 64 runs (152 atoms): 1,861 to 4,522 s each on 4 vCPUs (AMD EPYC, Intel Xeon).", "r²SCAN relaxation, 128 runs (152 atoms): 225 to 1,373 s each on 16 vCPUs (AMD EPYC, Intel Xeon).", "HSE06 single point, 4 runs (152 atoms): 377 to 443 s each on 16 vCPUs (AMD EPYC)."]}